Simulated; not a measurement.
{"formula": "Ca2Ga2Sn", "space_group": "Cmmm", "property": "relaxed structure and formation energy", "method": {"name": "r²SCAN", "program": "dft", "known_error": "On alloys and other crystals with few anions or none in our tests, it missed measured formation enthalpies by 0.05 eV per atom and volumes by 1.5% on average. Its competing phases and elements may have used any of our builds. Put on one zero, their energies agreed within 0.13 meV per atom in nine of ten, but about one magnetic run in fifty ended in another state."}, "notes": ["A learned potential took the relaxation's first steps, and DFT finished it. No distortion of lower symmetry was looked for, except any that an order of spins or orbitals brings, so the crystal may be unstable against one.", "The values with spin–orbit coupling rest on a further run, with no atom moved. All the others leave it out.", "The hull is built from a list of measured and predicted phases of these elements, in the same method. Most of those were relaxed by a learned potential and then loosely by DFT, which in a few left the potential's cell as it was.", "The states at the Fermi level are averaged over about 0.1 eV.", "The formation energy is relative to fcc Ca, α-Ga and grey Sn.", "Our list of phases has no other structure of this formula, so none was compared.", "r²SCAN puts grey tin, the reference for Sn, about 0.1 eV per atom too far below white tin, the metal (against the real difference in Mehl et al., arXiv:2010.07168). So a metal's formation energy can be about 0.1 eV too high for each Sn atom, as our fit to measured intermetallics also finds, with a wide scatter. That changes its energy above the hull only where elemental Sn is a competing phase."], "structure": {"cell": {"a": 4.47, "b": 14.805, "c": 3.599}, "sites": [["Ca", "4i", 0, 0.1174, 0], ["Ga", "4j", 0, 0.2949, 0.5], ["Sn", "2c", 0.5, 0, 0.5]], "relaxed_in": "r²SCAN", "before_relaxation": {"source": "a calculated one from the Alexandria database", "space_group": "Cmmm", "cell": {"a": 4.532, "b": 15.012, "c": 3.575}, "sites": [["Ca", "4i", 0, 0.1164, 0], ["Ga", "4j", 0, 0.2951, 0.5], ["Sn", "2c", 0.5, 0, 0.5]]}}, "values": {"formation_energy_eV_per_atom": -0.557, "energy_above_hull_meV_per_atom": 103, "cohesive_energy_eV_per_atom": 3.18, "band_gap_eV": 0.0, "states_at_fermi_level_per_eV_per_atom": 0.4, "unenhanced_sommerfeld_coefficient_mJ_per_K2_per_mol_of_atoms": 0.93, "density_g_per_cm3": 4.72, "volume_Å3_per_atom": 23.82, "magnetic_order": "none", "formation_energy_with_spin_orbit_eV_per_atom": -0.558, "band_gap_with_spin_orbit_eV": 0.0, "states_at_fermi_level_with_spin_orbit_per_eV_per_atom": 0.39, "dimensions_of_bonding": 3, "is_polar": false, "nearest_neighbours_Å": {"Ga–Ga": 2.6, "Ga–Sn": 3.04, "Ca–Ga": 3.15}, "neighbours": {"Ca": "6 Ga (4 at 3.15 and 2 at 3.18 Å), 4 Sn at 3.36 Å and 3 Ca (1 at 3.48 and 2 at 3.60 Å)", "Ga": "2 Ga at 2.60 Å (119° apart), 1 Sn at 3.04 Å and 6 Ca (4 at 3.15 and 2 at 3.18 Å)", "Sn": "2 Ga at 3.04 Å (180° apart), 8 Ca at 3.36 Å and 2 Sn at 3.60 Å [cuboctahedron]"}, "lowest_mixture_of_other_formulas": [{"formula": "CaGa2", "space_group": "P6_3/mmc", "share_of_atoms": 0.6, "formation_energy_eV_per_atom": -0.601, "structure_is_from": "the Materials Project"}, {"formula": "CaSn", "space_group": "Cmcm", "share_of_atoms": 0.4, "formation_energy_eV_per_atom": -0.75, "structure_is_from": "the Materials Project"}], "energy_above_that_mixture_meV_per_atom": 103}, "notes_on_the_results": {"notes": ["No moments survive from a start with parallel spins."]}, "run_times": {"relaxation_and_ground_state": ["The learned potential PET-MAD, first guess at the structure, which DFT may not use (5 atoms): 15 s on 4 vCPUs (AMD EPYC).", "r²SCAN single point, 4 runs (5 atoms): from 7 s (270 k-points, light settings) to 15 s (768 k-points) on 4 vCPUs (AMD EPYC), summing to 44 s.", "r²SCAN relaxation (5 atoms, 320 k-points, 5 steps): 17 s on 4 vCPUs (AMD EPYC).", "r²SCAN relaxation (5 atoms, 768 k-points, 5 steps): 10 s on 16 vCPUs (AMD EPYC).", "r²SCAN single point with band energies (5 atoms, 384 k-points, bands at 334 k-points): 7 s on 16 vCPUs (AMD EPYC).", "r²SCAN single point with density of states (5 atoms, 160 k-points, 1,280-point k-mesh for the density of states): 18 s on 4 vCPUs (AMD EPYC).", "r²SCAN+SOC single point with density of states (5 atoms, 160 k-points, 1,280-point k-mesh for the density of states): 18 s on 16 vCPUs (AMD EPYC).", "Together these used 16 vCPU-minutes."]}}